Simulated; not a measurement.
{"formula": "MgHgSe2", "space_group": "P3m1", "property": "Raman spectrum", "method": {"name": "harmonic modes at Γ, from force constants by displacements in r²SCAN+rVV10, and Born charges and Raman tensors by perturbation theory in r²SCAN, with Placzek's formula for a powder's areas at 532 nm and 300 K, off resonance", "program": "The DFT code, with our own scripts for the modes, their symmetries and their areas", "known_error": "In our tests on 40 insulators, half of 110 measured Raman lines were met within 1.4%, and nine in ten within 7%."}, "notes": ["Strongest means of largest area. Widths aren't calculated, and a narrow line may stand taller.", "Only a few kinds of bond are examined in naming a mode's motion, so it may also stretch others.", "Stability away from Γ wasn't calculated.", "The values leave out spin–orbit coupling.", "The remaining notes are on the crystal's structure and ground state.", "Without spin–orbit coupling, a narrow gap in r²SCAN+rVV10 of a compound of Sb, Te, Hg or Tl can be too wide as well as too narrow."], "caution": "Some of these results are doubtful; see the notes after them.", "structure": {"cell": {"a": 4.279, "c": 6.94}, "sites": [["Mg", "1a", 0, 0, 0], ["Hg", "1b", "1/3", "2/3", 0.4892], ["Se", "1a", 0, 0, 0.6283], ["Se", "1b", "1/3", "2/3", 0.106]], "relaxed_in": "r²SCAN+rVV10", "starting_structure": "a calculated one from the Open Quantum Materials Database"}, "values": {"lines_allowed_by_symmetry": 6, "strongest_line_cm-1": null, "strongest_line_percent_of_area": null, "strongest_line_efficiency_1e-9_per_cm_per_sr": null, "total_efficiency_1e-9_per_cm_per_sr": null, "lines": [{"frequency_cm-1": 31, "symmetry": "E", "area_percent_of_strongest": null, "kinetic_energy_and_motion": "Se 57%, Hg 26%, Mg 17%"}, {"frequency_cm-1": 116, "symmetry": "A1", "area_percent_of_strongest": null, "kinetic_energy_and_motion": "Se 51%, Hg 44%; stretches Hg–Se"}, {"frequency_cm-1": 138, "symmetry": "E", "area_percent_of_strongest": null, "kinetic_energy_and_motion": "Se 79%, Hg 21%; stretches Hg–Se"}, {"frequency_cm-1": 171, "symmetry": "A1", "area_percent_of_strongest": null, "kinetic_energy_and_motion": "Se 94%; stretches Hg–Se"}, {"frequency_cm-1": 271, "symmetry": "A1", "area_percent_of_strongest": null, "kinetic_energy_and_motion": "Mg 85%; stretches Mg–Se"}, {"frequency_cm-1": 276, "symmetry": "E", "area_percent_of_strongest": null, "kinetic_energy_and_motion": "Mg 76%, Se 24%; stretches Mg–Se"}], "optical_modes_by_where_symmetry_allows_them": {"Raman and infrared": "3A1 + 3E"}, "mean_electronic_permittivity": 6.97}, "ground_state": {"method": "r²SCAN+rVV10", "program": "dft", "energy_above_hull_meV_per_atom": 38, "magnetic_order": "none"}, "notes_on_the_results": {"notes": ["In r²SCAN+rVV10 the least direct gap is only 0.67 eV, under our limit of 0.7 eV, below which a response of third order depends strongly on the gap, and may not be converged. So the lines' areas are unsettled, and nothing that rests on them counts as a value.", "Its lines under 50 cm⁻¹ aren't counted among the strongest, in the shares or in the efficiencies. They lie close to the laser's own line, and their areas go nearly as the inverse square of an unsure frequency. As calculated, and in percent of the strongest line above 50 cm⁻¹, the area is 272 at 31 cm⁻¹.", "By the unsettled areas, the line of largest area above 50 cm⁻¹, at 116 cm⁻¹ and of symmetry A1, has an efficiency of 885 × 10⁻⁹ per cm and steradian, and 46% of the area of all the transverse lines above 50 cm⁻¹. Together, they have 1924 × 10⁻⁹ per cm and steradian.", "In the vibration at 116 cm⁻¹, with the largest move of an atom taken as 0.1 Å, the first-order changes of length include +0.01 to +0.04 Å for Mg–Se (2.58 Å long) and −0.06 to +0.10 Å for Hg–Se (2.65 to 2.66 Å long).", "For the three strongest lines above 50 cm⁻¹ by the unsettled areas, the sites with at least 15% of the kinetic energy are: Hg (44%) and Se1 (43%) in the A1 line at 116 cm⁻¹; Se1 (77%) and Hg (21%) in the E line at 138 cm⁻¹; Se2 (72%) and Se1 (22%) in the A1 line at 171 cm⁻¹. An element's sites are numbered in the structure's order.", "With a least direct gap of only 0.67 eV in r²SCAN+rVV10, the Raman strengths are rough, and in our test a gap of 1.2 eV gave ZnO the wrong strongest line. They grow fast as a gap narrows, so any error in the gap shows in them, and a laser of 2.33 eV that is near the real gap, or above it, gives other strengths, by resonance.", "Polar modes are given at their transverse frequencies, with only the Raman area that is scattered within about 15 cm⁻¹ of those. Their longitudinal and oblique waves scatter at other frequencies, up to 308 cm⁻¹, and are left out of the lines, the total and the shares."]}, "run_times": {"this_property": ["r²SCAN+rVV10 finite-difference Γ-point phonons with their ground state (4 atoms, 450 k-points): 31 s on 16 vCPUs (AMD EPYC).", "r²SCAN DFPT permittivity and Born charges with their ground state (4 atoms, 450 k-points, further k-points of its own for the field's response): 24 s on 16 vCPUs (AMD EPYC).", "r²SCAN DFPT Raman tensors and χ⁽²⁾ with their ground state (4 atoms, 144 k-points, 600-point k-mesh for the density and further k-points of its own for the field's response): 1.7 min on 16 vCPUs (AMD EPYC).", "Together these used 42 vCPU-minutes."]}}